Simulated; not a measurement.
{"formula": "BaTiO3", "space_group": "P6_3/mmc", "property": "surface energy and band edges", "of": {"face": "(1 0 -1 2)", "terminations": ["2 O, with Ba3O3 (out of Ba4O4) at 0.73 Å, Ti at 1.27 Å and O at 2.04 Å beneath it as cut", "2 O, with BaO (out of Ba4O4) at 0.77 Å, Ti at 1.27 Å and O at 2.04 Å beneath it as cut"]}, "method": {"name": "r²SCAN on a slab, with HSE06 for the band edges that are marked so", "program": "dft", "known_error": "In our tests on ten faces, ionisation energies were on average 0.4 eV off in HSE06 and 0.8 in r²SCAN, and up to 1.1 and 1.7 too low (MgO), and seven faces' affinities 0.3 and 0.4 eV off on average, and up to 0.9 and 1.2; the surface energy is untested."}, "notes": ["The band edges are the crystal's own, and leave out the face's states in the gap, which either side may hold.", "The cut isn't flat, but goes round some atoms.", "The cut breaks 28.6 Ba–O (2.81 to 2.99 Å) and 6.1 Ti–O (1.95 to 1.99 Å) bonds per nm², for the two new faces together.", "The slab's two sides differ, so its energy and stress are their means, and any pair of numbers is in the order of the terminations.", "The slab is bare and stoichiometric. A learned potential (PET-OMat) chose its cut and starting positions, from which r²SCAN relaxed it, with its middle held. A reconstruction may have been missed.", "The remaining notes are on the crystal's structure and ground state.", "The crystal lies 8 meV per atom above another structure of this formula, a measured one (COD 9016624) in space group R3m.", "A real form can lie above another if it is made at high pressure or temperature. DFT can also misrank two forms, as r²SCAN puts rutile above anatase, and hcp Co above bcc.", "The gap in r²SCAN is typically 20 to 30% too narrow, by our tests."], "caution": "Some of these results are doubtful; see the notes after them.", "values": {"mean_surface_energy_J_per_m2": 1.18, "ionisation_energy_eV": [4.99, 5.91], "electron_affinity_eV": [2.75, 3.67], "ionisation_energy_hse06_eV": [5.75, 6.67], "electron_affinity_hse06_eV": [2.43, 3.35], "filled_surface_states_above_valence_top_eV": 0.44, "mean_tensile_surface_stress_averaged_over_directions_N_per_m": 0.1, "outer_atoms_move_out_from_slab_middle_A": [{"O": -0.06}, {"O": -0.07}]}, "measured": ["Measured on BaTiO3 (phase not stated): electron affinity 3.82 eV (conduction band minimum relative to vacuum).", "Measured on BaTiO3 (P4mm): electron affinity 3.82 eV."], "structure": {"cell": {"a": 5.727, "c": 13.954}, "sites": [["Ba", "2b", 0, 0, 0.25], ["Ba", "4f", "1/3", "2/3", 0.097], ["Ti", "2a", 0, 0, 0], ["Ti", "4f", "1/3", "2/3", 0.6537], ["O", "6h", 0.5179, 0.0358, 0.25], ["O", "12k", 0.1652, 0.3304, 0.5806]], "relaxed_in": "r²SCAN", "starting_structure": "a measured one from the Crystallography Open Database", "slab": {"atoms": 150, "thickness_A": 20.2, "surface_cell": {"a": 5.73, "b": 17.12, "gamma": 90.0}}}, "ground_state": {"method": "r²SCAN", "program": "dft", "energy_above_hull_meV_per_atom": 8, "magnetic_order": "none"}, "notes_on_the_results": {"notes": ["The surface energy isn't converged with thickness: a thinner slab gives 1.28 J/m².", "Another cut of this face gives 1.2 J/m².", "Another cut of this face, which the learned potential puts about as low or lower, wasn't calculated to the end or failed a check."]}, "run_times": {"this_property": ["The learned potential PET-OMat, first guess at the structure, which DFT may not use (30 atoms): 10 s on 4 vCPUs (Intel Xeon).", "The learned potential PET-OMat, screening and relaxations of candidate slabs, 7 runs: from 14 s (at most 128 atoms) to 6.7 min (at most 200 atoms, 5 faces) on 16 vCPUs, summing to 23 min.", "r²SCAN single point, 25 runs: from 16 s (90 atoms, 3 k-points, cell with vacuum) to 15 min (150 atoms, 40 k-points, cell with vacuum) on 16 vCPUs (AMD EPYC), summing to 92 min.", "r²SCAN single point, 4 runs (30 atoms): from 17 s (40 k-points) to 35 s (48 k-points) on 4 vCPUs (AMD EPYC), summing to 1.8 min.", "r²SCAN single point, 2 runs (270 atoms, 18 k-points, cell with vacuum): 17 to 21 min each on 32 vCPUs (Intel Xeon).", "r²SCAN relaxation in a fixed cell, 8 runs (cell with vacuum): from 28 s (90 atoms, 6 k-points, 6 steps) to 3.0 min (150 atoms, 6 k-points, 10 steps) on 16 vCPUs (AMD EPYC), summing to 12 min.", "r²SCAN single point with band energies, 4 runs (150 atoms, 8 k-points, bands at 18 k-points, cell with vacuum): 2.7 to 5.3 min each on 16 vCPUs (AMD EPYC), summing to 16 min.", "r²SCAN single point with band energies (30 atoms, 32 k-points, bands at 1 k-point): 17 s on 4 vCPUs (AMD EPYC).", "HSE06 single point (30 atoms, 32 k-points): 21 s on 16 vCPUs (AMD EPYC).", "HSE06 single point, 4 runs (90 atoms, 3 k-points, cell with vacuum): 2.0 to 3.2 min each on 16 vCPUs (AMD EPYC), summing to 9.8 min.", "Together these used 61 vCPU-hours.", "These runs were for 9 cuts of its faces together."]}}